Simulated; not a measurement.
{"series": "Al0.67Sc0.33N with n Zn on cation sites and n Hf on cation sites, in a cell of 48 formula units, stress-free", "what_changes": "the number n", "about": "These values are gathered from the members' own records, and the series may have further members that aren't given here. A pair of members is compared in the methods that have both. The methods disagree on it if two put it in opposite orders, each by more than any stated margin, and it's otherwise too close to tell if one is within that margin. Signs are counted likewise. A percentage is null where the mean size is within the margin. Agreement between methods doesn't show that they're right.", "quantities": [{"quantity": "the rock salt phase's energy over the wurtzite phase's, in meV per formula unit"}, {"quantity": "the wurtzite phase's gap, in eV", "methods_and_checks": ["DFT, from structures that the learned potential PET-MAD proposed. Each semilocal functional has its own relaxations, and any other method is a single point on those of r²SCAN+rVV10. The gap counts a defect's level. The nearest checks against measurements follow. The HSE06 gap, against AlScN, AlBN, AlYN and ZnMgO films: 12% off on 13 values (mark 10%); the changes are 39% off; 7 of 8 go the right way. This missed our marks."], "agreement": {"margin": 0.03, "all methods": {"on_each_pair's_order": {"agree": 6, "disagree": 0}}, "r²SCAN against r²SCAN+rVV10": {"on_each_pair's_order": {"agree": 6, "disagree": 0}, "mean_difference": 0.0375, "mean_absolute_difference_as_percent_of_the_mean_size": 1.2}, "PBEsol against r²SCAN+rVV10": {"on_each_pair's_order": {"agree": 6, "disagree": 0}, "mean_difference": -0.43, "mean_absolute_difference_as_percent_of_the_mean_size": 13.3}, "HSE06 against r²SCAN+rVV10": {"on_each_pair's_order": {"agree": 6, "disagree": 0}, "mean_difference": 0.855, "mean_absolute_difference_as_percent_of_the_mean_size": 26.5}}}, {"quantity": "the barrier to uniform reversal by the layered hexagonal structure, in meV per formula unit"}, {"quantity": "the barrier on the lowest free path found, in meV per formula unit"}, {"quantity": "the polarisation that reverses by the layered hexagonal structure, in μC/cm²", "methods_and_checks": ["DFT, from structures that the learned potential PET-MAD proposed. Each semilocal functional has its own relaxations, and any other method is a single point on those of r²SCAN+rVV10. The nearest checks against measurements follow, for r²SCAN+rVV10. The polarisation, against the remanent one of AlScN, AlBN, AlYN, AlGdN, GaScN and ZnMgO films: 7% off on 15 values (mark 10%); the changes are 37% off; 6 of 6 go the right way. This met our marks."], "agreement": {"margin": 0.3, "all methods": {"on_each_pair's_order": {"agree": 6, "disagree": 0}}, "r²SCAN against r²SCAN+rVV10": {"on_each_pair's_order": {"agree": 6, "disagree": 0}, "mean_difference": 1.48, "mean_absolute_difference_as_percent_of_the_mean_size": 1.4}, "PBEsol against r²SCAN+rVV10": {"on_each_pair's_order": {"agree": 6, "disagree": 0}, "mean_difference": -3.65, "mean_absolute_difference_as_percent_of_the_mean_size": 3.5}}}]}